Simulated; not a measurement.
{"formula": "Y8Ge5P", "space_group": "I-4", "property": "orbital make-up of the electronic states", "method": {"name": "r²SCAN, with Löwdin's projections of the states", "program": "our DFT code", "known_error": "In our tests on 61 crystals, our DFT code and VASP agreed within 0.05 eV on a centre and 1 point on a share nine times in ten, but another choice of orbitals often changes a share by 10 to 60% of itself, and typically moves a centre by 0.1 eV, or by 0.3 for an early metal's d and 0.7 for a metal's p."}, "notes": ["Our DFT code projects the states on free atoms' orbitals, made orthogonal by Löwdin's method, and our own script averages over energy, so counts and shares are approximate.", "A shell's centre is the mean energy of the middle 80% of its filled states, over all its element's atoms, and its marks are the means around their 10% and 90% points. Its count includes its share of the bonds, so a formally empty shell has one too.", "Energies are from the Fermi level, and states are counted down to −17 eV. A shell may have gaps between its marks, so its centre is a mean and needn't be a level. Weight in a distant band can pull a mark far out, and the centre too.", "Densities of states are of both spins, and are converged to about 5%, except beside narrow peaks and in dips. Those at the Fermi level are averaged over about 0.1 eV, so beside a steep edge they take in its tail.", "The rest of the states lies in shells that aren't named, such as most elements' outer s, or in no orbital, as between the atoms. Most metals' empty p shells aren't projected on, so their neighbours' counts and shares take in part of that weight.", "The d shell of Y is wide enough to take in part of the neighbours' states, so its weight in the filled states and at the Fermi level can be too high."], "values": {"filled_shells": {"Y 4d": {"electrons_per_atom": 2.0, "centre_eV": -2.55, "lower_mark_eV": null, "upper_mark_eV": -0.8}, "Ge 4s": {"electrons_per_atom": 1.4, "centre_eV": -8.49, "lower_mark_eV": -9.1, "upper_mark_eV": -7.3}, "Ge 4p": {"electrons_per_atom": 3.2, "centre_eV": -2.21, "lower_mark_eV": -3.7, "upper_mark_eV": -1.2}, "P 3p": {"electrons_per_atom": 4.0, "centre_eV": -3.48, "lower_mark_eV": -4.3, "upper_mark_eV": -2.1}}, "states_at_the_fermi_level_per_eV_per_atom": 0.76, "mean_states_per_eV_per_atom_in_ranges_from_the_fermi_level": {"−1.5 to 0 eV": 0.38, "−0.3 to 0 eV": 0.24, "0 to 0.3 eV": 1.01, "0 to 1.5 eV": 0.64}, "shares_at_the_fermi_level_percent": {"Y 4d": 89, "Ge 4p": 4, "P 3p": 1, "the rest": 6}, "states_at_the_fermi_level_per_eV_per_atom_of_its_element": {"Y 4d": 1.19, "Ge 4s": 0.009, "Ge 4p": 0.088, "P 3p": 0.06}}, "structure": {"cell": {"a": 8.776, "c": 8.822}, "sites": [["Y", "8g", 0.0645, 0.1888, 0.3083], ["Y", "8g", 0.067, 0.3153, 0.9398], ["Ge", "2a", 0, 0, 0], ["Ge", "8g", 0.1251, 0.2498, 0.6243], ["P", "2c", 0, 0.5, 0.25]], "relaxed_in": "r²SCAN", "starting_structure": "a calculated one from the Alexandria database"}, "ground_state": {"method": "r²SCAN", "program": "our DFT code", "energy_above_hull_meV_per_atom": 34, "magnetic_order": "none"}, "notes_on_the_results": {"notes": ["Part of Y 4d lies far down, among the s bands, which pull its lower mark down to −7.2 eV, so that isn't given as a value.", "Within 1.5 eV of the Fermi level the density of states, per eV and atom and averaged over about 0.1 eV, is highest (1.05) at +0.15 eV. It stays above half of that from −0.08 to +0.83 eV. Within 1.5 eV of the Fermi level it is lowest (0.018) at −0.30 eV."]}, "run_times": {"this_property": ["Our DFT code, r²SCAN single point with density of states, 2 runs (14 atoms, 11×11×11 k-mesh for the density of states, spin-polarised): 4.0 min (6×6×6 k-mesh) and 6.8 min (9×9×9 k-mesh) on 16 vCPUs (AMD EPYC)."]}}